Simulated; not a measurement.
{"formula": "SrNi2V2O8", "space_group": "R-3", "property": "electric field gradients and quadrupole couplings", "method": {"name": "r²SCAN+U (U = 2.4 eV on Ni and 1 eV on V)", "program": "our DFT code", "known_error": "In our tests on 74 crystals, none a known magnet or with a U, 83 quadrupole couplings lay typically 10% from the measured ones, but small ones can be far off, and in four salts with nearly degenerate d orbitals Fe's Mössbauer splittings were mostly 1.6 to 3 times too large."}, "notes": ["The gradients are for atoms at rest. Vzz is the tensor's principal value of largest size. A coupling is the size of eQVzz/h, for the isotope's tabulated quadrupole moment Q (Stone, IAEA, INDC(NDS)-0833, 2021). A site's number counts its element's sites in the structure's order.", "The gradient at Ni is less sure than the known error says. In our repeats of gradients over 0.3 × 10²¹ V/m² that passed our other checks, our DFT code's and VASP's sizes differed by over a quarter at 17 of 48 sites of Ni and 12 of 44 of Ir, against 4% of all others.", "The gradients are those of the magnetic state, whose order, uneven filling of the orbitals or slight distortion can give a site a gradient or an asymmetry that the structure's symmetry forbids. Where it makes a site's atoms differ, the largest is given. An NQR line leaves out the hyperfine field of that order, which would split it.", "The remaining notes are on the crystal's structure and ground state.", "In our tests on oxides of divalent Mn or Ni, the gap in r²SCAN with a U was mostly too narrow, by up to 1.8 eV.", "r²SCAN+U can choose the wrong magnetic order, or give one to a crystal that really has none."], "caution": "Some of these results are doubtful; see the notes after them.", "structure": {"cell": {"a": 4.999, "c": 21.489}, "sites": [["Sr", "3a", 0, 0, 0], ["Ni", "6c", 0, 0, 0.1706], ["V", "6c", 0, 0, 0.4208], ["O", "6c", 0, 0, 0.3438], ["O", "18f", 0.0092, 0.3264, 0.1112]], "relaxed_in": "r²SCAN+U (U = 2.4 eV on Ni and 1 eV on V)", "starting_structure": "a calculated one from the Open Quantum Materials Database"}, "values": {"sites": {"Sr": {"Vzz_1e21_V_per_m2": -0.57, "asymmetry": 0.0, "isotope": "87Sr", "quadrupole_coupling_size_MHz": 4.21, "highest_NQR_line_MHz": 0.702}, "Ni": {"Vzz_1e21_V_per_m2": 0.3, "asymmetry": 0.0, "isotope": "61Ni", "quadrupole_coupling_size_MHz": 1.17, "highest_NQR_line_MHz": 0.586}, "V": {"Vzz_1e21_V_per_m2": -0.2, "asymmetry": 0.0, "Vzz_axis": "along c (towards a neighbouring O)", "isotope": "51V", "quadrupole_coupling_size_MHz": 0.254, "highest_NQR_line_MHz": 0.054}, "O1": {"Vzz_1e21_V_per_m2": 0.75, "asymmetry": 0.0, "isotope": "17O", "quadrupole_coupling_size_MHz": 0.461, "highest_NQR_line_MHz": 0.138}, "O2": {"Vzz_1e21_V_per_m2": -3.71, "asymmetry": 0.8, "isotope": "17O", "quadrupole_coupling_size_MHz": 2.3, "highest_NQR_line_MHz": 0.627}}}, "ground_state": {"method": "r²SCAN+U", "program": "our DFT code", "energy_above_hull_meV_per_atom": 27, "magnetic_order": "antiferromagnetic"}, "notes_on_the_results": {"notes": ["By Löwdin's projections, V's d orbitals hold 3.27 electrons, and dxy + dx²−y² − (dxz + dyz)/2 − dz² is −0.14, with z along the axis of Vzz. These counts move charge from anions to cations, so they compare only between sites with like neighbours, and to about 0.03 electron. A positive imbalance makes Vzz more positive, but uneven p orbitals, which aren't counted, often outweigh it.", "Where the asymmetry is near 1, Vzz's sign and axis say little.", "The remaining notes are on the crystal's structure and ground state.", "The crystal lies 27 meV per atom above another structure of this formula, a measured one (COD 2002120) in space group I4_1cd."]}, "run_times": {"this_property": ["Our DFT code, r²SCAN+U single point with electric field gradients (13 atoms, 256 k-points, spin-polarised): 20 s on 16 vCPUs (AMD EPYC).", "Our DFT code, r²SCAN+U single point (13 atoms, 256 k-points, spin-polarised): 27 s on 16 vCPUs (AMD EPYC).", "Together these used 13 vCPU-minutes."]}}